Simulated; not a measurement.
{"formula": "KTl2CaCl5", "space_group": "Cmc2_1", "property": "electric field gradients and quadrupole couplings", "method": {"name": "r²SCAN+rVV10", "program": "dft", "known_error": "In our tests on 74 crystals, 83 quadrupole couplings of various elements lay typically 10% from the measured ones, and within 25% four times in five, though small ones can be far off."}, "notes": ["The gradients are for atoms at rest. Vzz is the tensor's principal value of largest size. A coupling is the size of eQVzz/h, for the isotope's tabulated quadrupole moment Q (Stone, IAEA, INDC(NDS)-0833, 2021). A site's number counts its element's sites in the structure's order.", "Spin–orbit coupling is left out, which can move the gradients at and beside Tl. In our tests it moved some heavy elements' by next to nothing, and Bi's in Bi₂Se₃ by over half.", "We haven't compared a gradient at Tl1 and Tl2 with measurement, so the known error doesn't cover it.", "The remaining notes are on the crystal's structure and ground state.", "Without spin–orbit coupling, the gap in r²SCAN+rVV10 of a halide of Tl or Pb is typically about 10% too narrow.", "With spin–orbit coupling a gap in r²SCAN+rVV10 is usually too narrow, so it needn't be nearer the real one than the gap without."], "caution": "The crystal's structure or ground state is in some doubt; see the notes after the results.", "structure": {"cell": {"a": 4.121, "b": 18.269, "c": 14.772}, "sites": [["K", "4a", 0, 0.044, 0], ["Tl", "4a", 0, 0.3591, 0.1604], ["Tl", "4a", 0, 0.4268, 0.7957], ["Ca", "4a", 0, 0.264, 0.4147], ["Cl", "4a", 0, 0.0142, 0.6847], ["Cl", "4a", 0, 0.1197, 0.4574], ["Cl", "4a", 0, 0.2094, 0.0342], ["Cl", "4a", 0, 0.2509, 0.7891], ["Cl", "4a", 0, 0.4082, 0.3689]], "relaxed_in": "r²SCAN+rVV10", "starting_structure": "a calculated one from the Alexandria database"}, "values": {"sites": {"K": {"Vzz_1e21_V_per_m2": -2.8, "asymmetry": 0.77, "isotope": "39K", "quadrupole_coupling_size_MHz": 4.08, "highest_NQR_line_MHz": 2.24}, "Tl1": {"Vzz_1e21_V_per_m2": -7.52, "asymmetry": 0.27}, "Tl2": {"Vzz_1e21_V_per_m2": -9.19, "asymmetry": 0.76}, "Ca": {"Vzz_1e21_V_per_m2": 1.18, "asymmetry": 0.38, "isotope": "43Ca", "quadrupole_coupling_size_MHz": 1.17, "highest_NQR_line_MHz": 0.246}, "Cl1": {"Vzz_1e21_V_per_m2": -3.95, "asymmetry": 0.26, "Vzz_axis": "towards a neighbouring K", "isotope": "35Cl", "quadrupole_coupling_size_MHz": 7.8, "highest_NQR_line_MHz": 3.94}, "Cl2": {"Vzz_1e21_V_per_m2": -1.6, "asymmetry": 0.55, "Vzz_axis": "along a", "isotope": "35Cl", "quadrupole_coupling_size_MHz": 3.17, "highest_NQR_line_MHz": 1.66}, "Cl3": {"Vzz_1e21_V_per_m2": 1.66, "asymmetry": 0.77, "Vzz_axis": "along a", "isotope": "35Cl", "quadrupole_coupling_size_MHz": 3.28, "highest_NQR_line_MHz": 1.8}, "Cl4": {"Vzz_1e21_V_per_m2": -2.34, "asymmetry": 0.65, "Vzz_axis": "at 65° to its shortest bond (to Ca)", "isotope": "35Cl", "quadrupole_coupling_size_MHz": 4.61, "highest_NQR_line_MHz": 2.46}, "Cl5": {"Vzz_1e21_V_per_m2": -4.3, "asymmetry": 0.68, "Vzz_axis": "along a", "isotope": "35Cl", "quadrupole_coupling_size_MHz": 8.49, "highest_NQR_line_MHz": 4.56}}}, "ground_state": {"method": "r²SCAN+rVV10", "program": "dft", "energy_above_hull_meV_per_atom": 70, "magnetic_order": "none"}, "notes_on_the_results": {"notes": ["By Löwdin's projections, Cl1's p orbital along the axis of Vzz holds 1.91 electrons, and the two across it 1.81 each on average; Cl4's p orbital along the axis of Vzz holds 1.85 electrons, and the two across it 1.83 each on average; Cl5's p orbital along the axis of Vzz holds 1.92 electrons, and the two across it 1.84 each on average. These counts move charge from anions to cations, so they compare only between sites with like neighbours, and to about 0.03 electron. In our tests an imbalance of under 0.2 electron followed the gradient poorly.", "The remaining notes are on the crystal's structure and ground state.", "The crystal's relaxation moved far from the starting structure."]}, "run_times": {"this_property": ["r²SCAN+rVV10 single point with electric field gradients (18 atoms, 80 k-points): 25 s on 16 vCPUs (Intel Xeon).", "r²SCAN+rVV10 single point (18 atoms, 80 k-points): 36 s on 16 vCPUs (Intel Xeon).", "Together these used 16 vCPU-minutes."]}}